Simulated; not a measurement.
{"formula": "Li2La2Sb2S", "space_group": "I4/mmm", "property": "effective masses", "method": {"name": "r²SCAN+rVV10 without spin–orbit coupling or phonons, as the bare bands' conductivity masses, averaged over each edge's carriers at 300 K", "program": "The DFT code and BoltzTraP2 26.3.1", "known_error": "Our tests don't cover masses that fail their checks, or that are from a gap under 0.1 eV."}, "notes": ["Values are capped at 50 mₑ. A heavier mass is only rough, and the interpolation's noise can make it far too light."], "caution": "Some of these results are doubtful; see the notes after them.", "structure": {"cell": {"a": 4.65, "c": 17.472}, "sites": [["Li", "4c", 0, 0.5, 0], ["La", "4e", 0, 0, 0.163], ["Sb", "4e", 0, 0, 0.3537], ["S", "2a", 0, 0, 0]], "relaxed_in": "r²SCAN+rVV10", "starting_structure": "a calculated one from the Alexandria database"}, "values": {"electron_mass_mₑ": null, "hole_mass_mₑ": null}, "ground_state": {"method": "r²SCAN+rVV10", "program": "dft", "energy_above_hull_meV_per_atom": 77, "magnetic_order": "none"}, "notes_on_the_results": {"notes": ["Carrier masses, by BoltzTraP2 on the DFT code's bands in r²SCAN+rVV10 without spin–orbit coupling, whose gap is 0.09 eV. They are averaged over the carriers in all of a band edge's valleys at 300 K, with one relaxation time. Below, k is in the reciprocal axes of the conventional cell. The figures in these notes are only a guide, and aren't given as values.", "Electrons, whose edge lies at the zone-boundary point k = (0, 0, 1): 0.066 mₑ in the ab plane and over 110 along c, with a harmonic mean of 0.099. Their band comes within 0.02 eV of that edge at Γ, where the gap counts as direct. Their density-of-states mass, with all bands and valleys, is 0.40 mₑ. At the edge's own wavevector, the next band lies 0.79 eV higher. Among the states within 0.1 eV of the edge, that vertical distance falls to about 0.71 eV.", "Holes, whose edge lies at Γ: 0.20 mₑ in the ab plane and 2.29 along c, with a harmonic mean of 0.28. Their density-of-states mass, with all bands and valleys, is 0.67 mₑ. Two bands meet at the edge, to within 5 meV.", "With a gap under 0.1 eV the masses are unsure, since a slight error in the levels could close it, or change a light mass greatly.", "The remaining notes are on the crystal's structure and ground state.", "In r²SCAN+rVV10, a gap as narrow as this crystal's is often half the real one, or less."]}, "run_times": {"this_property": ["r²SCAN+rVV10 single point with band energies (7 atoms, 243 k-points, bands at 48 k-points): 12 s on 4 vCPUs (Intel Xeon).", "r²SCAN+rVV10 single point with band energies, 5 runs (7 atoms, 243 k-points): from 6 s (bands at 183 k-points) to 12 s (bands at 320 k-points) on 16 vCPUs, summing to 41 s.", "BoltzTraP2, band interpolation and Boltzmann transport (7 atoms, 6 bands, 536 irreducible k-points): 26 s on 4 vCPUs (AMD EPYC).", "Together these used 13 vCPU-minutes."]}}